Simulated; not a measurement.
{"defect": "a dangling bond on Si, backed by two Si and one O", "passivant": "H", "place": "0.5 Å into the Si from interface 4, the lower (001) face of Si under SiO₂", "stack": "HfO₂/SiO₂ on Si(001)", "series": ["one dangling bond's passivants (at H114, a dangling bond on Si, backed by two Si and one O) in a stack of HfO₂/SiO₂ on Si(001), by the passivant", "H on the dangling bonds in a stack of HfO₂/SiO₂ on Si(001)", "H, at the dangling bond that H114 leaves in a stack of HfO₂/SiO₂ on Si(001), and in stacks of the same bonding, by the high-κ layer's share of Zr", "H, at the dangling bond that H114 leaves in a stack of HfO₂/SiO₂ on Si(001), and in stacks of the same bonding, by the channel's share of Ge"], "model": "The clean cell has 289 atoms and is 10.9 × 10.9 Å in the plane. It repeats 16 Å of Si, 6 Å of amorphous SiO₂, 10 Å of amorphous HfO₂ and 6 Å of amorphous SiO₂, with no vacuum. The cell is a periodic stack of 16 Å of Si(001), at its own r²SCAN lattice in the plane, and 10 Å of amorphous HfO₂, of about 9.5 g/cm³, with 6 Å of amorphous SiO₂ between them on each side. The channel's two faces have 24 Si–O and 4 Si–H bonds, and 2 Si–Si between their own atoms. The film has just enough oxygen to close every shell. The learned potentials NEP89 and PET-MAD melted the film and cooled it over about 160 ps, with restraints that kept the faces' chosen bonds, the layers and a small dipole, and kept it from crystallising. It was chosen from several such quenches for a clean gap and a weak field in the channel, in r²SCAN. r²SCAN made and undid 24 defects in it, to let it settle, and relaxed its atoms and its period. A real interface has many local structures, and this is only one model.", "method": "Plane-wave PAW DFT in our DFT code, with waves that fade out about a cutoff of 510 eV and end at 561, the one k-point (¼, ¼, ¼) and 0.01 eV of Gaussian smearing. The meta-GGA r²SCAN and the screened hybrid HSE06 each relaxed all the atoms, at a fixed lattice. The learned potential PET-MAD, which knows no charge, relaxed 10 starts of the bare defect and 12 with the passivant, and proposed their forms. Rough neutral single points, and then the relaxed states' orbitals, suggested which charges could be stable with the Fermi level between about -1.6 and 2.7 eV on HSE06's scale below. No charge past ±4 was tried, nor past ±2 in a cell that differs from the clean one only by an O atom or an added H. r²SCAN relaxed the likeliest forms, and any that were built by rule, with the charge +1, 0 or −1 when bare and 0 with the passivant. In each charge that the passivated one held, it also relaxed any new form among the lowest two that another learned potential found from those forms and 32 or more distortions. HSE06 relaxed the lowest of them, and further starts. Each charge's lowest state was then solved again with a free spin and a search for lower electronic states. A charge counts only if it stays at the defect, and its periodic images are removed by this study's own solution of Komsa and Pasquarello's model for layered dielectrics. The single points are only of the charges that HSE06 holds. So small a cell can't show a shallow level. A layer's band edges are calculated apart, in the same functional on a k-mesh, and lined up by the potential at its inner atoms. They are the bulk material's, and lack a thin layer's confinement, though a monolayer's are those of the lone sheet. A crystal's have r²SCAN's shift from spin–orbit coupling, which nothing else has, and a glass's lie in the tails of its bands. No energy has vibrations or temperature.", "known_errors": "Against 10 measured activation energies of H₂'s reaction with dangling bonds and of the H's loss, with zero-point terms, HSE06 was 0.35 eV off on average (16% of their size). That missed our marks, but beat predicting no change between like cases. The others' mean misses were: HISS 0.36 eV (17%), r²SCAN 0.39 eV (18%). At the Si and Ge of a channel, its barriers counted from H₂ in the gas were on average 0.33 eV too low (21%), and its energies to free an H atom 0.48 eV too high (18%). Some of the measured barriers count from H₂ dissolved in the oxide, which could move that first error by 0.1 eV (6%) either way. Those are all in Si, SiGe, SiC or SiO₂, and no other material's, passivant's or step's energy was checked. r²SCAN's anharmonic X–H stretches were on average 2.6% from 12 measured ones, some of them on free surfaces. That failed our check, as it did no better between like cases than predicting no change. Against 10 measured levels of dangling bonds at Si and SiC under SiO₂, HSE06 was 0.58 eV off on average (28% of the gap). That failed our check, as it did no better between like cases than predicting no change. On Si its +1/0 levels were on average 0.31 eV too low (28%), and its 0/−1 levels 0.13 eV too high (12%). On SiC those of a C adatom over a second-layer C, which may not be the measured centre, were 2.01 eV too high (62%). Against 46 measured levels of main-group defects in bulk crystals, placed in the middle of such stacks' channels, HSE06 gave a value for 43, and was 0.13 eV off on average (7% of the gap). That missed our marks, but beat predicting no change between like cases. Against 24 measured levels of transition metals placed likewise, HSE06 was 0.18 eV off on average (13% of the gap). That passed our check. Against 9 measured levels in insulators, which are less surely assigned, HSE06 gave a value for 7, and was 0.54 eV off on average (8% of the insulator's calculated gap), mostly too low. That missed our marks, but beat predicting no change between like cases. Against 36 measured valence offsets at insulators, HSE06 was 0.73 eV off on average (36% of their size), mostly too low. That missed our marks, but beat predicting no change between like cases. HSE06's isotropic hyperfine couplings were a median of 22% from 9 measured ones. That missed our marks, but beat predicting no change between like cases. This stack's HSE06 barrier for holes from Si into amorphous SiO₂, as a mean over its interfaces, is 0.61 eV (14%) under the median of 4 laboratories' measurements. This stack's HSE06 barrier for holes from amorphous HfO₂ into amorphous SiO₂, as a mean over its interfaces, is 0.54 eV (53%) under the median of 2 laboratories' measurements. This stack's HSE06 barrier for electrons from the valence edge of Si into amorphous SiO₂, as a mean over its interfaces, is 0.63 eV (15%) under the median of 2 laboratories' measurements. A 4×4 k-mesh moved r²SCAN's formation energies of seven defects by up to 0.03 eV (about 1%) in a stack on Si that is 12 Å wide, and a Si vacancy's by 0.18 eV (about 5%) in one of 11 Å. The search for forms had one round unless the method says two, and it can miss a lower one, above all in a glass. After one round, a harder search put some charge over 0.1 eV lower in r²SCAN in 18 of 70 random defects, by 0.55 eV on average (19% of those formation energies) and up to 1.3. After two, a third round did so in 8 of 50 others, by 0.47 eV on average (23% of those formation energies) and up to 1.0. A state with fewer than two unpaired electrons had our DFT code's light search for lower electronic states, and its standard one lowered none of 180 such states. In 139 defects, VASP's r²SCAN levels on the same structures differed by 0.02 eV on average (0.8% of the first layer's HSE06 gap). In 73 cases drawn at random, a wider search from another seed found a passivated form over 0.1 eV lower in r²SCAN for 21, by up to 3.44 eV (74% of its binding energy). In 69 cases, VASP's r²SCAN binding energy on the same structures differed by 0.03 eV on average (0.5%).", "notes": ["The passivated site is the clean stack's own, which was built round this H.", "In each charge the search preferred forms in which the passivant stays as a cap on that atom. One with other bonds can be lower.", "The lone interstitial: In HSE06's charge +1 it brings the new bonds Si47–H290 and Si52–H290. In HSE06's charge −1 it brings the new bond Si52–H290.", "With the passivant: No other charge was run, as no form had an orbital at the defect that could take one in that range. This cell can't show a shallow level.", "With the passivant: The defect may have further levels in its own layer's wider gap, since a charge whose orbital lies in the bands of Si can't be kept on it here."], "conventions": "Edges, levels and orbitals count from each functional's own valence edge of Si, where that layer comes nearest to the bare defect, though a lone interstitial inside that layer counts from the edge at its own place. A built-in field makes that edge vary with depth, which moves any energy that changes the charge. A binding energy is what it takes to remove the passivant, and a reaction energy is negative where passivation gives energy off. An energy at an edge or at mid-gap has the Fermi level there in Si, and each defect in its lowest held charge. Atoms keep their numbers in the clean stack, added ones follow those, and z runs across the layers. Each near atom is at its periodic image nearest the defect, so a bond may cross the cell's edge. An IAO charge is an atom's charge in our DFT code's intrinsic atomic orbitals.", "band_edges_eV": {"HSE06": {"Si": {"valence": 0.0, "conduction": 1.13}, "amorphous HfO₂": {"valence": -3.22, "conduction": 2.34}, "amorphous SiO₂": {"valence": -3.77, "conduction": 3.7}}, "HISS": {"Si": {"valence": 0.0, "conduction": 1.41}, "amorphous HfO₂": {"valence": -3.63, "conduction": 2.73}, "amorphous SiO₂": {"valence": -4.29, "conduction": 4.25}}, "TASK": {"Si": {"valence": 0.0, "conduction": 1.0}, "amorphous HfO₂": {"valence": -2.97, "conduction": 2.35}, "amorphous SiO₂": {"valence": -3.56, "conduction": 4.93}}, "r²SCAN": {"Si": {"valence": 0.0, "conduction": 0.76}, "amorphous HfO₂": {"valence": -2.72, "conduction": 1.73}, "amorphous SiO₂": {"valence": -3.18, "conduction": 3.18}}, "G₀W₀ from HSE06, in the bulk crystal, on HSE06's scale, with no like correction to the defect's levels": {"known_error": "G₀W₀'s edges aren't shown to be better than the hybrids'. It has no vertex terms or vibrations, its gap of Si is 1.41 eV, or 26% over the 1.12 measured at room temperature, and a start from r²SCAN made seven crystals' gaps 6 to 15% narrower.", "Si": {"valence": -0.55, "conduction": 0.86}}}, "binding_energy_eV": {"against a free H atom": {"with both in charge 0": {"HSE06": 3.64, "HISS": 3.7, "r²SCAN": 3.65}, "at the valence edge": {"HSE06": 3.39, "HISS": 3.35, "r²SCAN": 3.65}, "at mid-gap": {"HSE06": 3.64, "HISS": 3.7, "r²SCAN": 3.65}, "at the conduction edge": {"HSE06": 3.6, "HISS": 3.7, "r²SCAN": 3.65}}, "against interstitial H, as found at one place 6.5 Å into the Si": {"at the valence edge, where HSE06 gives that the charge +1": {"HSE06": 1.96, "r²SCAN": 2.34}, "at mid-gap, where HSE06 gives that the charge +1": {"HSE06": 2.77, "r²SCAN": 2.72}, "at the conduction edge, where HSE06 gives that the charge −1": {"HSE06": 2.62, "r²SCAN": 2.71}}}, "reaction_energy_at_mid-gap_eV": {"exchanging atoms with H₂ molecules": {"HSE06": -1.37, "HISS": -1.44, "r²SCAN": -1.32}}, "effect on the gap of Si": {"bare, it has a deep level in the gap; with the passivant, it is neutral across the gap": ["HSE06", "HISS"], "bare, it is neutral across the gap; with the passivant, it is neutral across the gap": ["r²SCAN"]}, "lowest_held_charges_as_the_Fermi_level_rises_through_that_gap": {"bare": {"HSE06": ["+1", "0", "−1"], "HISS": ["+1", "0"], "TASK": ["0", "−1"], "r²SCAN": ["0"]}, "passivated": {"HSE06": ["0"], "HISS": ["0"], "r²SCAN": ["0"]}}, "charge_transition_levels_eV": {"bare": {"+1/0": {"HSE06": 0.24, "HISS": 0.35, "TASK": -0.19, "r²SCAN": -0.03}, "0/−1": {"HSE06": 1.09, "HISS": 1.45, "TASK": 0.81, "r²SCAN": 0.84}}, "passivated": "No deep level was found."}, "agreement_of_the_functionals": {"spread_of_the_binding_energy_at_mid-gap": "0.06 eV, or 2% of HSE06's binding energy", "all_give_the_reaction_with_the_elements_one_sign": true, "all_give_one_effect_on_the_gap": false}, "bare_at_mid-gap_in_HSE06": [{"charge": "0", "net_spin_moment_mu_B": 1, "atoms": [{"atom": "Si4", "bonds_angstrom": {"O110": 1.639, "Si10": 2.335, "Si15": 2.344}, "bond_angles_degrees": [103.5, 103.7, 115.3], "iao_charge": 0.53, "iao_charge_in_the_clean_stack": 0.7}], "largest_move_of_a_host_atom_angstrom": {"within 5 Å": 0.03, "beyond": 0.01}, "hirshfeld_spins": {"Si4": 0.59}, "hyperfine_couplings_MHz": [{"atom": "Si4", "isotope": "Si-29", "isotropic": -445.8, "principal_values": [-576.1, -382.0, -379.4]}, {"atom": "Si15", "isotope": "Si-29", "isotropic": -39.5, "principal_values": [-52.4, -34.1, -32.2]}, {"atom": "Si10", "isotope": "Si-29", "isotropic": -35.4, "principal_values": [-52.0, -27.9, -26.2]}, {"atom": "O110", "isotope": "O-17", "isotropic": -28.4, "principal_values": [-45.4, -20.3, -19.6]}], "localised_orbitals": [{"eV": -0.21, "spin": "up", "filling": 1.0, "share_on_the_near_atoms": 0.72, "largest_shares": {"Si4": 0.39, "Si10": 0.07, "Si15": 0.07}}, {"eV": 1.5, "spin": "down", "filling": 0.0, "share_on_the_near_atoms": 0.47, "largest_shares": {"Si4": 0.22, "Si10": 0.05, "Si15": 0.05}}], "included_correction_for_periodic_images_eV": 0.0}], "passivated_in_HSE06": [{"charge": "0", "net_spin_moment_mu_B": 0, "atoms": [{"atom": "Si4", "bonds_angstrom": {"H114": 1.487, "O110": 1.635, "Si10": 2.337, "Si15": 2.347}, "bond_angles_degrees": [104.0, 104.1, 108.7, 111.7, 113.5, 114.0], "iao_charge": 0.7, "iao_charge_in_the_clean_stack": 0.7}, {"atom": "H114", "bonds_angstrom": {"Si4": 1.487}, "iao_charge": -0.11, "iao_charge_in_the_clean_stack": -0.11}], "distances_across_the_defect_angstrom": {"Si4–H114": 1.49}, "largest_move_of_a_host_atom_angstrom": {"within 5 Å": 0.0, "beyond": 0.0}, "included_correction_for_periodic_images_eV": 0.0, "near_atoms_angstrom": {"H114": [0.32, 0.29, -0.6], "Si4": [-0.32, -0.29, 0.6], "O110": [-1.41, -1.42, 0.13], "Si15": [1.21, -1.48, 1.92], "Si10": [-1.6, 1.26, 1.8], "Si3": [-2.42, -2.62, 0.55], "O115": [2.64, 2.37, -0.69], "O152": [0.7, 3.15, -2.24], "Si7": [2.77, -2.7, 0.68], "O155": [-2.09, -1.67, -2.95], "Si18": [-0.16, 2.59, 3.16], "Si1": [-2.83, 2.94, 0.6], "O117": [2.35, -3.31, -0.78], "Si23": [2.61, -0.11, 3.22], "Si185": [2.31, 2.83, -2.2], "Si19": [-2.9, -0.15, 3.18], "Si5": [3.08, 3.01, 0.76], "Si20": [-0.09, -2.88, 3.3], "O199": [2.76, 1.66, -3.21]}}], "hydrogen's_vibrations_in_r²SCAN": {"charge": "0", "stretches_with_only_that_bond's_atoms_moving_per_cm": [{"bond": "Si4–H114", "length_angstrom": 1.488, "with_H": {"harmonic": 2178, "anharmonic_fundamental": 2108}, "with_D": {"harmonic": 1567, "anharmonic_fundamental": 1531}}], "harmonic_modes_of_its_H_with_all_other_atoms_held_per_cm": [647, 738, 2142], "their_zero_point_energy_eV": {"H": 0.219, "D": 0.155}}, "run_times": ["r²SCAN relaxation in our DFT code, 40 runs (288 to 290 atoms): 127 to 645 s each on 16 vCPUs (AMD EPYC, Intel Xeon).", "search of the defect's forms with the learned potential PET-MAD, 4 runs (288 to 290 atoms): 217 to 848 s each on 16 vCPUs (AMD EPYC, Intel Xeon).", "r²SCAN single point with a search for lower states in our DFT code, 7 runs (288 to 290 atoms): 178 to 279 s each on 32 vCPUs (AMD EPYC).", "r²SCAN rough single points on the proposed forms in our DFT code, 7 runs (288 to 290 atoms): 38 to 252 s each on 16 vCPUs (AMD EPYC, Intel Xeon).", "HSE06 relaxation in our DFT code, 4 runs (289 to 290 atoms): 290 to 1,132 s each on 32 vCPUs (AMD EPYC).", "HSE06 single point with a search for lower states in our DFT code, 3 runs (288 to 289 atoms): 65 to 74 s each on one H100.", "HSE06 relaxation in our DFT code, 5 runs (288 to 290 atoms): 23 to 62 s each on one H200.", "HSE06 relaxation in our DFT code, 2 runs (288 to 289 atoms): 22 to 43 s each on one H100.", "HSE06 single point with a search for lower states in our DFT code, 5 runs (288 to 290 atoms): 68 to 81 s each on one H200.", "HISS single point with a search for lower states in our DFT code, 4 runs (288 to 289 atoms): 90 to 111 s each on one H200.", "TASK single point with a search for lower states in our DFT code, 4 runs (288 to 289 atoms): 183 to 395 s each on 32 vCPUs (AMD EPYC).", "relaxations with a learned potential, and not DFT, 7 runs (289 to 290 atoms): 6 to 14 s each on one shared H100.", "r²SCAN single point with a search for lower states in our DFT code (289 atoms): 22 s on one H100.", "HISS single point with a search for lower states in our DFT code (289 atoms): 5,111 s on 60 vCPUs (Intel Xeon).", "r²SCAN displacements of hydrogen in our DFT code (289 atoms): 641 s on 16 vCPUs (AMD EPYC)."]}